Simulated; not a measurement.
{"formula": "Cs2NaAlBi2", "space_group": "Ibam", "property": "spin–orbit splittings at the band edges", "method": {"name": "r²SCAN with spin–orbit coupling", "program": "dft", "known_error": "In our tests on 11 semiconductors with no atom heavier than tellurium, r²SCAN's split-off energies were typically 5% under the measured ones (in Carrier and Wei, arXiv:cond-mat/0403409), while its gaps are usually too narrow, and its spin splittings have had only one test against measurement (Sakano et al., arXiv:1205.3005)."}, "notes": ["The bands, and so the gap, were made self-consistent with spin–orbit coupling, with no atom moved.", "The crystal has an inversion, which with time reversal keeps every level twofold, so no band's spins are split.", "Coordinates of k are in the reciprocal axes of the conventional cell.", "The remaining notes are on the crystal's structure and ground state.", "The ground state's two gaps alone don't show whether spin–orbit coupling has inverted the bands.", "Without spin–orbit coupling, the gap in r²SCAN+rVV10 of a compound of Pb, Bi or Po can be far wider than the real one, as it is in PbTe and Bi₂Te₃.", "With spin–orbit coupling a gap in r²SCAN+rVV10 is usually too narrow, unless the bands are inverted, so it needn't be nearer the real one than the gap without."], "caution": "Some of these results are doubtful; see the notes after them.", "structure": {"cell": {"a": 7.435, "b": 17.159, "c": 7.236}, "sites": [["Cs", "8j", 0.2298, 0.1711, 0], ["Na", "4a", 0, 0, 0.25], ["Al", "4b", 0.5, 0, 0.25], ["Bi", "8j", 0.2071, 0.4096, 0]], "relaxed_in": "r²SCAN+rVV10", "starting_structure": "a calculated one from the Open Quantum Materials Database"}, "values": {"r²SCAN_gap_without_the_coupling_eV": 1.11, "r²SCAN_gap_with_the_coupling_eV": 0.6, "valence_top_at": "zone-boundary point k = (0, 1, 0)", "conduction_bottom_at": "Γ", "valence_spin_splitting_meV": 0, "valence_spin_splitting_coefficient_α_eV_Å": 0, "conduction_spin_splitting_meV": 0, "conduction_spin_splitting_coefficient_α_eV_Å": 0}, "ground_state": {"method": "r²SCAN+rVV10", "program": "dft", "energy_above_hull_meV_per_atom": 0, "magnetic_order": "none"}, "notes_on_the_results": {"notes": ["In so narrow a gap the coupling may have inverted the bands, which this calculation doesn't check.", "Without the coupling, neither edge is a threefold level that lies clear of the other bands, so no split-off energy is given."]}, "run_times": {"this_property": ["r²SCAN single point, 2 runs (12 atoms): 13 s (24 k-points) and 17 s (75 k-points) on 4 vCPUs (Intel Xeon).", "r²SCAN single point with band energies (12 atoms, 24 k-points, bands at 46 k-points): 9 s on 16 vCPUs (AMD EPYC).", "r²SCAN single point with band energies (12 atoms, 24 k-points, bands at 14 k-points): 16 s on 4 vCPUs (Intel Xeon).", "r²SCAN+SOC single point with band energies (12 atoms, 24 k-points, with a search for the band edges over many further k-points): 32 s on 16 vCPUs (Intel Xeon).", "Together these used 14 vCPU-minutes."]}}